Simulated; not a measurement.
{"material": "amorphous Hf₅₉Zr₃₄Si₇ oxide", "family": "amorphous high-κ oxides", "design": {"base": "Hf", "second": "Zr", "second_percent": 34, "third": "Si", "third_percent": 7, "fourth": null, "fourth_percent": 0, "nitrogen": 0}, "nominal_atomic_percent": {"Hf": 19.67, "O": 66.67, "Si": 2.33, "Zr": 11.33}, "method": "One cell of this glass, which learned potentials quenched from the melt and DFT then relaxed. One cell's values scatter about the glass's. Springs kept the hot anions from pairing. So fast a quench leaves more disorder than a real glass has, and the composition may really crystallise or unmix. VASP then calculated the cells in r²SCAN+rVV10 at one k-point, without spin. A cell counts as relaxed if no force is over 0.15 eV/Å. A learned potential proposes how the ions follow a strain or a field, and directions in which it slides are pinned. That can leave one cell's modulus a fifth too high. The moduli are Voigt's averages, an upper bound. Neighbours are counted within 1.32 times the cation's usual distance to its three nearest anions, and their means are over the cations. The mean bond length averages each kind of bond's median. The formation energy is from the elements' crystals and molecules, whose runs had their own cutoff and k-meshes, with no correction. The electrons' responses are plain r²SCAN's. The spectrum is of independent electrons on a finer mesh, with the empty bands raised by HSE06's shift. Tauc's line is fitted where α is 30,000 to 200,000 per cm, and no gap is given where it ends well below the cells' lowest transitions. The index is at 633 nm, from ε∞ in a finite field, with that spectrum's dispersion.", "check_against_measurements": {"summary": "Against measurements on dense films and bulk glasses of oxides and oxynitrides, this method's mean error, and its root-mean-square error in a change, were: density 1% low and 5% (45 cases); Young's modulus 18% low and 21% (29 cases); index 1% high and 3% (34 cases); dielectric constant κ 3% low and 37% (76 cases); Tauc gap 13% low and 23% (31 cases, and 1 with no value). Over amorphous materials of all sorts, they were 1% high and 2% for 50 bond lengths, and 1% high and 13% for 53 coordination numbers. No formation energy or thermal conductivity was compared.", "properties": {"density": {"bar": "met", "least_change_taken_as_resolved": "12%"}, "Young's modulus": {"bar": "missed, with an error in a change of 21% (23% among films), against a bar of 11% and 64% for predicting no change", "least_change_taken_as_resolved": "26%"}, "refractive index": {"bar": "missed, with an error in a change of 4.1% among films, against a bar of 3.5% and 19% for predicting no change", "least_change_taken_as_resolved": "7%"}, "dielectric constant κ": {"bar": "missed, with an error in a change of 37% (45% among films), against a bar of 15% and 90% for predicting no change", "least_change_taken_as_resolved": "57%"}, "Tauc gap": {"bar": "missed, with an error in a change of 23%, against a bar of 9% and 39% for predicting no change", "least_change_taken_as_resolved": "26%"}, "mean bond length": {"bar": "missed, with an error in a change of 2.7% among films, against a bar of 2% and 22% for predicting no change", "least_change_taken_as_resolved": "4%"}, "mean coordination number": {"bar": "missed, with an error in a change of 13% (15% among films), against a bar of 10% and 69% for predicting no change", "least_change_taken_as_resolved": "17%"}}}, "known_limit": "In the comparison with measurements, five of nine films with much La or Zr had a calculated κ of 1.6 to 1.8 times the measured one, though two of LaLuO₃ had a third too little. So a rise in κ that comes from adding either may not be real.", "atoms_in_the_cell": {"Hf": 19, "O": 66, "Si": 3, "Zr": 11}, "density_g_per_cm3": 7.726, "youngs_modulus_gpa": 159.109, "mean_coordination": 6.242, "mean_bond_length_angstrom": 2.094, "formation_energy_ev_per_atom": -3.623, "bulk_modulus_gpa": 138.003, "shear_modulus_gpa": 60.829, "failures": [], "structure_from_the_learned_potential": {"cubic_cell_side_angstrom": 10.613, "positions_angstrom": {"Hf": [[7.316, 3.27, 5.744], [8.596, 4.873, 2.269], [5.086, 10.16, 4.853], [6.988, 7.695, 3.079], [8.124, 0.224, 5.314], [6.486, 8.078, 0.026], [9.679, 0.031, 8.151], [3.754, 8.865, 7.74], [3.184, 2.706, 5.307], [4.855, 5.358, 5.217], [10.582, 3.352, 7.079], [1.363, 9.319, 10.285], [3.218, 6.611, 10.003], [6.867, 7.71, 7.153], [5.503, 5.006, 0.918], [3.583, 7.481, 2.913], [4.476, 0.087, 10.395], [2.476, 4.414, 2.214], [1.052, 2.052, 0.111]], "O": [[6.271, 2.792, 7.497], [4.713, 0.672, 1.732], [8.983, 3.848, 0.326], [2.689, 2.064, 9.002], [7.581, 7.637, 5.109], [9.024, 6.696, 3.171], [7.304, 1.927, 4.234], [5.223, 6.579, 10.273], [2.983, 4.307, 4.111], [0.034, 3.372, 9.182], [3.036, 1.085, 6.527], [2.179, 8.879, 1.893], [3.593, 9.305, 3.848], [7.429, 1.203, 1.532], [9.902, 9.997, 6.143], [7.819, 8.786, 1.553], [10.161, 3.919, 3.12], [1.072, 2.759, 5.311], [7.064, 6.242, 1.482], [2.398, 0.421, 0.473], [7.78, 9.803, 7.4], [6.227, 4.072, 9.921], [7.953, 7.505, 9.35], [5.262, 8.241, 1.872], [10.143, 5.87, 9.15], [1.04, 4.951, 6.886], [5.393, 6.443, 3.614], [6.167, 5.851, 6.603], [6.192, 0.664, 6.082], [3.827, 3.969, 6.767], [1.942, 2.318, 2.241], [8.904, 7.043, 7.173], [5.488, 1.788, 9.812], [10.304, 1.404, 1.485], [8.251, 1.2, 9.187], [6.299, 10.002, 10.179], [5.115, 8.68, 6.164], [2.947, 6.962, 8.021], [3.327, 6.691, 4.949], [9.96, 5.868, 0.994], [10.327, 9.172, 0.821], [1.115, 4.158, 0.55], [1.698, 6.358, 2.8], [3.638, 5.95, 1.432], [0.19, 0.464, 9.772], [8.716, 1.77, 6.514], [4.371, 3.542, 1.896], [3.52, 8.8, 9.985], [4.167, 1.307, 4.074], [6.902, 3.668, 1.849], [5.56, 8.172, 8.52], [1.455, 0.379, 4.016], [6.792, 9.775, 3.934], [0.591, 1.348, 7.462], [7.777, 4.783, 4.288], [1.42, 7.276, 0.011], [4.583, 0.057, 8.282], [10.19, 8.964, 3.273], [2.085, 10.075, 8.399], [2.152, 8.726, 6.227], [10.302, 8.66, 8.75], [0.232, 7.206, 5.22], [8.971, 4.36, 6.439], [3.596, 4.642, 9.776], [5.412, 3.495, 4.711], [9.4, 0.672, 3.795]], "Si": [[9.425, 7.253, 8.713], [10.32, 4.707, 10.337], [2.151, 0.997, 7.863]], "Zr": [[0.22, 2.114, 3.494], [4.578, 3.374, 8.663], [1.864, 6.621, 6.266], [9.011, 6.187, 5.254], [0.224, 7.447, 1.958], [7.487, 2.493, 10.608], [2.832, 0.188, 2.552], [9.078, 10.351, 1.949], [0.67, 9.342, 4.951], [5.805, 2.178, 2.809], [6.483, 0.723, 8.102]]}}, "structure_relaxed_by_dft": {"cubic_cell_side_angstrom": 10.596, "positions_angstrom": {"Hf": [[7.292, 3.267, 5.751], [8.561, 4.864, 2.257], [5.05, 10.169, 4.884], [6.974, 7.697, 3.074], [8.11, 0.218, 5.298], [6.465, 8.055, 0.02], [9.674, 0.031, 8.122], [3.751, 8.828, 7.737], [3.19, 2.713, 5.301], [4.852, 5.355, 5.189], [10.553, 3.323, 7.052], [1.362, 9.305, 10.273], [3.203, 6.591, 10.004], [6.859, 7.697, 7.134], [5.479, 4.991, 0.916], [3.566, 7.485, 2.907], [4.467, 0.086, 10.388], [2.457, 4.418, 2.227], [1.056, 2.055, 0.093]], "O": [[6.273, 2.768, 7.499], [4.715, 0.668, 1.737], [8.978, 3.828, 0.326], [2.699, 2.05, 8.984], [7.57, 7.634, 5.098], [9.002, 6.693, 3.159], [7.289, 1.925, 4.236], [5.207, 6.555, 10.254], [2.993, 4.327, 4.12], [0.042, 3.362, 9.161], [3.06, 1.068, 6.498], [2.173, 8.877, 1.892], [3.577, 9.295, 3.858], [7.431, 1.197, 1.523], [9.898, 9.992, 6.115], [7.797, 8.777, 1.551], [10.138, 3.932, 3.135], [1.083, 2.753, 5.296], [7.043, 6.228, 1.484], [2.398, 0.428, 0.471], [7.776, 9.77, 7.38], [6.226, 4.07, 9.895], [7.958, 7.497, 9.354], [5.238, 8.241, 1.846], [10.138, 5.858, 9.128], [1.028, 4.925, 6.874], [5.376, 6.458, 3.599], [6.168, 5.826, 6.589], [6.197, 0.669, 6.088], [3.821, 3.979, 6.761], [1.94, 2.334, 2.239], [8.886, 7.022, 7.157], [5.486, 1.78, 9.807], [10.302, 1.403, 1.478], [8.251, 1.189, 9.165], [6.292, 9.985, 10.137], [5.118, 8.66, 6.166], [2.943, 6.93, 8.02], [3.322, 6.688, 4.952], [9.927, 5.858, 0.987], [10.298, 9.164, 0.807], [1.117, 4.164, 0.548], [1.681, 6.357, 2.804], [3.625, 5.947, 1.444], [0.202, 0.47, 9.741], [8.717, 1.767, 6.5], [4.358, 3.54, 1.912], [3.513, 8.773, 9.974], [4.151, 1.314, 4.061], [6.885, 3.65, 1.827], [5.555, 8.147, 8.517], [1.44, 0.388, 4.003], [6.74, 9.769, 3.938], [0.61, 1.34, 7.438], [7.729, 4.789, 4.258], [1.404, 7.263, 0.027], [4.56, 0.049, 8.274], [10.165, 8.96, 3.269], [2.086, 10.045, 8.389], [2.159, 8.709, 6.231], [10.302, 8.639, 8.722], [0.241, 7.196, 5.209], [8.959, 4.347, 6.392], [3.6, 4.615, 9.8], [5.394, 3.475, 4.716], [9.367, 0.686, 3.775]], "Si": [[9.417, 7.24, 8.694], [10.307, 4.702, 10.319], [2.169, 0.979, 7.842]], "Zr": [[0.208, 2.114, 3.485], [4.581, 3.375, 8.648], [1.859, 6.595, 6.269], [9.005, 6.17, 5.231], [0.203, 7.44, 1.949], [7.471, 2.489, 10.578], [2.826, 0.205, 2.553], [9.051, 10.35, 1.933], [0.689, 9.316, 4.938], [5.799, 2.171, 2.809], [6.472, 0.687, 8.109]]}}, "run_times": ["melt and quench on the learned potential PET-MAD-S 1.6 (with VASP's single points, to correct its pressure), 6 runs (99 to 102 atoms): 5,797 to 8,601 s each on 4 vCPUs (AMD EPYC).", "r²SCAN+rVV10 relaxation in VASP, 6 runs (99 to 102 atoms): 401 to 3,343 s each on 16 vCPUs (AMD EPYC, Intel Xeon).", "r²SCAN response to a field in VASP, 4 runs (99 to 102 atoms): 1,410 to 2,290 s each on 16 vCPUs (AMD EPYC, Intel Xeon).", "r²SCAN+rVV10 force constants in VASP, 4 runs (99 to 102 atoms): 709 to 990 s each on 16 vCPUs (AMD EPYC).", "r²SCAN+rVV10 elastic constants in VASP, 6 runs (99 to 102 atoms): 819 to 1,425 s each on 16 vCPUs (AMD EPYC, Intel Xeon).", "HSE06 levels in VASP, 4 runs (99 to 102 atoms): 185 to 441 s each on 16 vCPUs (AMD EPYC).", "r²SCAN optical spectrum in VASP, 4 runs (99 to 102 atoms): 811 to 1,499 s each on 16 vCPUs (AMD EPYC)."]}